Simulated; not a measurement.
{"formula": "EuAl", "space_group": "Pmmn", "property": "plasma frequency and Fermi velocity", "method": {"name": "r²SCAN", "program": "The DFT code and BoltzTraP2 26.3.1", "known_error": "In our tests on 28 metals, its plasma frequencies missed the measured ones by 13% in the median and were mostly too high, most of all in the magnets Fe and FeSn, at 1.7 and 2.6 times the measured."}, "notes": ["BoltzTraP2 interpolated the bands from 192 irreducible k-points. The sums over the Fermi surface are at 300 K, without spin–orbit coupling. The plasma frequency is Drude's, unscreened. All electrons are taken to have one mean free path λ, which isn't calculated. Correlations that make electrons heavier are left out.", "These are the figures of the magnetic order that is given, and can change much with that order.", "The remaining notes are on the crystal's structure and ground state.", "r²SCAN puts Eu's filled 4f levels too high, which narrows the gap of a compound of divalent Eu or closes it, and its volume can be 5% too small.", "r²SCAN can choose the wrong magnetic order in a metal."], "caution": "The crystal's structure or ground state is in some doubt; see the notes after the results.", "values": {"plasma_frequency_eV": 1.65, "rms_fermi_velocity_1e5_m_per_s": 1.95, "resistivity_times_mean_free_path_1e-16_ohm_m2": 40.1, "lowest_plasma_frequency_eV": 1.47, "highest_plasma_frequency_eV": 1.93, "resistivity_times_mean_free_path_along_best_axis_1e-16_ohm_m2": 26.6, "resistivity_times_mean_free_path_along_worst_axis_1e-16_ohm_m2": 55.4, "spin_polarisation_of_current_percent": 4}, "structure": {"origin_choice": 2, "cell": {"a": 5.748, "b": 9.429, "c": 9.945}, "sites": [["Eu", "2a", 0.25, 0.25, 0.0089], ["Eu", "4e", 0.25, 0.0703, 0.4144], ["Eu", "4e", 0.25, 0.5513, 0.8086], ["Al", "2b", 0.25, 0.75, 0.5417], ["Al", "4e", 0.25, 0.6069, 0.1275], ["Al", "4f", 0.008, 0.25, 0.6857]], "relaxed_in": "r²SCAN", "starting_structure": "a calculated one from the Materials Project"}, "ground_state": {"method": "r²SCAN", "program": "dft", "energy_above_hull_meV_per_atom": 0, "magnetic_order": "ferromagnetic"}, "notes_on_the_results": {"notes": ["The plasma frequency is 1.93 eV along a, 1.51 along c and 1.47 along b, with a root mean square of 1.65.", "The resistivity times λ is 26.6 × 10⁻¹⁶ Ω m² along a, 51.9 along b and 55.4 along c, with a harmonic mean of 40.1.", "The mean plasma frequency is 1.19 eV for the majority spin and 1.14 eV for the minority spin, which add in squares. In these sums the two spins have 0.57 and 0.17 states per eV and atom, with root-mean-square velocities of 1.61 and 2.80 × 10⁵ m/s. With one relaxation time, the current's spin polarisation is 4%, in favour of the majority spin.", "The remaining notes are on the crystal's structure and ground state.", "Learned potentials relaxed some other structures of this formula and put them higher, and DFT didn't calculate them, so one may still be lower."]}, "run_times": {"this_property": ["r²SCAN single point with band energies, 7 runs (20 atoms, 168 k-points, spin-polarised): from 74 s (bands at 36 k-points) to 1.8 min (bands at 160 k-points) on 16 vCPUs (AMD EPYC), summing to 11 min.", "BoltzTraP2, band interpolation and Boltzmann transport, 3 runs (20 atoms): from 8 s (68 bands, 36 irreducible k-points) to 8 s (67 bands, 192 irreducible k-points) on 4 vCPUs (AMD EPYC), summing to 24 s.", "Together these used 3.0 vCPU-hours."]}}